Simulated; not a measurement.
{"formula": "V4Mn3Ga", "space_group": "Pmmm", "property": "plasma frequency and Fermi velocity", "method": {"name": "r²SCAN", "program": "The DFT code and BoltzTraP2 26.3.1", "known_error": "In our tests on 28 metals, its plasma frequencies missed the measured ones by 13% in the median and were mostly too high, most of all in the magnets Fe and FeSn, at 1.7 and 2.6 times the measured."}, "notes": ["BoltzTraP2 interpolated the bands from 792 irreducible k-points. The sums over the Fermi surface are at 300 K, without spin–orbit coupling. The plasma frequency is Drude's, unscreened. All electrons are taken to have one mean free path λ, which isn't calculated. Correlations that make electrons heavier are left out.", "These are the figures of the magnetic order that is given, and can change much with that order.", "The remaining notes are on the crystal's structure and ground state.", "r²SCAN can give a metal moments that are too large, or that the real one lacks, and can choose the wrong order.", "r²SCAN's large moments on V made several metals' volumes over 5% too large in our tests."], "values": {"plasma_frequency_eV": 3.75, "rms_fermi_velocity_1e5_m_per_s": 3.49, "resistivity_times_mean_free_path_1e-16_ohm_m2": 14.3, "lowest_plasma_frequency_eV": 3.17, "highest_plasma_frequency_eV": 4.3, "resistivity_times_mean_free_path_along_best_axis_1e-16_ohm_m2": 10.8, "resistivity_times_mean_free_path_along_worst_axis_1e-16_ohm_m2": 19.7, "spin_polarisation_of_current_percent": -55}, "structure": {"cell": {"a": 3.042, "b": 4.253, "c": 8.48}, "sites": [["V", "1a", 0, 0, 0], ["V", "1c", 0, 0, 0.5], ["V", "2r", 0, 0.5, 0.2438], ["Mn", "1f", 0.5, 0.5, 0], ["Mn", "2s", 0.5, 0, 0.2502], ["Ga", "1h", 0.5, 0.5, 0.5]], "relaxed_in": "r²SCAN", "starting_structure": "a calculated one from the Alexandria database"}, "ground_state": {"method": "r²SCAN", "program": "dft", "energy_above_hull_meV_per_atom": 60, "magnetic_order": "ferrimagnetic"}, "notes_on_the_results": {"notes": ["The plasma frequency is 4.30 eV along a, 3.70 along b and 3.17 along c, with a root mean square of 3.75.", "The resistivity times λ is 10.8 × 10⁻¹⁶ Ω m² along a, 15.0 along b and 19.7 along c, with a harmonic mean of 14.3.", "The mean plasma frequency is 1.79 eV for the majority spin and 3.30 eV for the minority spin, which add in squares. In these sums the two spins have 0.39 and 0.22 states per eV and atom, with root-mean-square velocities of 2.08 and 5.10 × 10⁵ m/s. With one relaxation time, the current's spin polarisation is 55%, in favour of the minority spin."]}, "run_times": {"this_property": ["r²SCAN single point with band energies, 5 runs (8 atoms, 800 k-points, spin-polarised): from 20 s (bands at 792 k-points) to 41 s (bands at 320 k-points) on 16 vCPUs, summing to 2.1 min.", "BoltzTraP2, band interpolation and Boltzmann transport, 3 runs (8 atoms, 12 bands): from 6 s (130 irreducible k-points) to 18 s (792 irreducible k-points) on 4 vCPUs (AMD EPYC), summing to 31 s.", "Together these used 36 vCPU-minutes."]}}